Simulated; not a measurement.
{"formula": "Pt2Se3S", "space_group": "P-3m1", "property": "refractive index and optical absorption", "method": {"name": "r²SCAN+rVV10 by independent particles, moved to HSE06's gap, without excitons, local fields, phonons or spin–orbit coupling", "program": "dft", "known_error": "In our tests on 54 crystals with direct gaps over 1.2 eV, it missed the refractive index measured below the gap by 3% on average, while Abbe numbers were about a quarter too high, and absorption near the edge was often only half the measured."}, "notes": ["Local fields would lower the index and the absorption most for light polarised perpendicular to its layers. In our tests on four layered semiconductors, that index less the one within the layers was 0.2 to 0.6 too high, so a large birefringence may be half the real one, and a small one many times too small or of the wrong sign. If p, d or f levels of Pt form a band edge, spin–orbit coupling mixes them, which can brighten a weak or forbidden transition, though not one that parity forbids.", "The onsets share the error of HSE06's gap. In our tests on nine compounds of Pd, Pt or Ir without moments, none an oxide, fluoride or chloride, HSE06 missed the measured gap by 0.3 eV on average, either way.", "Coordinates of k are in the reciprocal axes of the conventional cell."], "caution": "The crystal's structure or ground state is in some doubt; see the notes after the results.", "structure": {"cell": {"a": 7.353, "c": 5.3}, "sites": [["Pt", "1a", 0, 0, 0], ["Pt", "3e", 0.5, 0, 0], ["Se", "6i", 0.166, 0.834, 0.2529], ["S", "2d", "1/3", "2/3", 0.7886]], "relaxed_in": "r²SCAN+rVV10", "starting_structure": "a calculated one from the Alexandria database"}, "values": {"refractive_index_at_long_wavelengths": 4.47, "electronic_permittivity": 20.0, "refractive_index_at_589_nm": 4.55, "refractive_index_at_589_nm_by_polarisation": {"across c": 5.13, "along c": 3.07}, "birefringence_at_long_wavelengths": 0.41, "birefringence_at_589_nm": 2.059, "abbe_number": null, "onset_of_direct_absorption_at_1_per_μm_eV": 0.93, "onset_above_band_gap_eV": 0.6, "onset_of_direct_absorption_at_10_per_μm_eV": 1.29, "direct_absorption_at_589_nm_per_μm": 63, "efficiency_of_an_ideal_solar_cell_0.5_μm_thick_by_direct_absorption_percent": 4.4}, "ground_state": {"method": "r²SCAN+rVV10", "program": "dft", "energy_above_hull_meV_per_atom": 4, "magnetic_order": "none"}, "notes_on_the_results": {"notes": ["Every transition is moved up by 0.36 eV, which makes the least direct gap 0.86 eV, as in HSE06. The band gap in HSE06 is 0.33 eV, and without phonons nothing is absorbed between the two.", "The transition across r²SCAN+rVV10's least direct gap, at a point near k = (0, 0.36, 0.16), is weak: its Kane energy 2|p|²/m is 0.11 eV, as a mean over polarisations (0.16 across c and 0.00 along c). The first transition at that point whose mean Kane energy is 1 eV or more lies 0.58 eV higher.", "The polarisations' onsets lie close together: their spread, from where one reaches 1 per μm to where all do, is 0.02 eV.", "Up to 8 eV, the mean ε₂, smoothed, has a peak of 26 at 2.1 eV.", "Light of 589 nm lies above the direct gap, so the index there is the real part of a complex one, which we haven't tested and which can change fast with the wavelength. The mean index doesn't rise from 656 nm to 486, where it is 5.27 and 3.58, so it has no Abbe number.", "Sunlight (AM1.5G) offers 68.5 mA/cm² above the band gap of 0.33 eV, of which a film 500 nm thick on a mirror, with no reflection at its front, absorbs 51.4 by direct transitions. With only the radiative loss of a perfect absorber with that gap, a film's efficiency would be 4.4%.", "The remaining notes are on the crystal's structure and ground state.", "In r²SCAN+rVV10, a gap as narrow as this crystal's is often half the real one, or less."]}, "run_times": {"this_property": ["HSE06 single point with band energies, 3 runs (12 atoms, 80 k-points): from 53 s (bands at 15 k-points) to 73 s (bands at 14 k-points) on 16 vCPUs (AMD EPYC), summing to 3.1 min.", "HSE06 single point (12 atoms, 80 k-points): 53 s on 16 vCPUs (AMD EPYC).", "r²SCAN+rVV10 single point with independent-particle optics, 2 runs (12 atoms, 175 k-points): 37 s (1 k-point for the optics, 36 empty bands) and 18 min (68 empty bands) on 4 vCPUs (AMD EPYC).", "Together these used 2.3 vCPU-hours."]}}